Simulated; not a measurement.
{"material": "amorphous SiO₂/largely crystalline HfO₂ with an oxide layer of 75% Na and 25% Mo", "family": "dipole layers between amorphous silica and largely crystalline hafnia", "design": {"dopant": "Na", "codopant": "Mo", "share": 25}, "added_cations_1e14_per_cm2": {"Mo": 1.81, "Na": 5.44}, "method": "Learned potentials made this structure. NEP89 quenched the two films, and PET-MAD relaxed them, and then, with every mass set to 25 u, melted the middle of the stack at 5000 K, held it at 3200 K for 4.5 ps, cooled it to 1400 K in 9 ps and then to 100 K, and relaxed it. r²SCAN at 500 eV (PAW, Γ point, dipole correction) then relaxed it for up to 12 steps, towards 0.12 eV/Å. Atoms tagged 0 stayed where the potentials put them, and those tagged 2 moved as one body. The undoped stacks' and crystalline oxides' values were calculated beforehand in the DFT code, with the same PAW files. A threshold shift is the vacuum step of a blank, which is the same stack with a layer of HfO₂, less this stack's.", "check_against_measurements": "This method missed its check: for six elements, differences between mean shifts were 0.32 V off, where 0.25 was allowed and predicting no change gives 0.44. That supports a large change's direction, and not its size. The other quantities are unchecked. No measured shift was compared for Mo. No measured shift was compared for Na.", "limits": "There is no silicon channel, gate metal or fixed charge, and the layer was put at the interface by hand. The potentials have no explicit long-range electrostatics. PET-MAD's energies favour large dipoles more than r²SCAN's do, so it probably exaggerates differences between layers. The slab's free faces can set its gap. The melt's height is fixed by an assumed volume for each oxide, which the added thickness mostly repeats.", "note": "This is one small glass. Its step scatters from glass to glass by 0.6 to 1.2 V, depending on the layer, so only the mean of many is a prediction. A state's shares are as the DFT code divides it among the atoms, and another division would give other shares.", "zero_of_the_shifts": "The blank only adds HfO₂ to HfO₂, which should shift nothing, yet its vacuum step lies 0.26 ± 0.05 V from that of the stack with no layer, for an unknown cause. So the zero of these shifts is unsure by about that much, and those from the blank were mostly more negative than the measured ones.", "threshold_shift_of_all_cells_V": {"mean": -1.388, "standard_error": 0.07, "cells": 127, "mean_from_the_stack_with_no_layer": -1.122}, "r2SCAN": {"vacuum_step_hafnia_less_silica_eV": 0.524, "slab_gap_eV": 2.872, "highest_filled_state_shares": {"Si": 0.0, "O": 0.95, "Hf": 0.05, "Na": 0.0, "Mo": 0.0}, "lowest_empty_state_shares": {"Si": 0.0, "O": 0.37, "Hf": 0.05, "Na": 0.01, "Mo": 0.56}, "threshold_shift_V": -2.15, "largest_force_left_eV_per_angstrom": 0.122, "dopants": {"Mo": {"effective_coordination_number": 4.28, "oxygen_bond_angstrom": 1.817, "share_of_its_oxygens_on_Si": 0.0, "share_of_its_oxygens_on_Hf": 0.78}, "Na": {"effective_coordination_number": 4.15, "oxygen_bond_angstrom": 2.396, "share_of_its_oxygens_on_Si": 0.74, "share_of_its_oxygens_on_Hf": 0.48}}, "Si_O_Si_bridges": 41, "oxygens_on_one_Si": 14, "O_O_bonds": 0}, "structure_from_the_learned_potentials": {"cell_angstrom": [10.5, 10.5, 29.0], "elements": "Si Si O O Si O O Si O Si Si Si O O O O Si Si O O O O Si O O O O O Si O Si O O O O O Si O Si O Si O O O O O O O O O Si O Si Si Si Si O Si O O O O O Si Si O O O O O O Si O O O O O O Hf O O O O O Hf O O Hf O Hf O O Hf O O O Hf Hf O Hf Hf O O Hf O O O O Hf Hf O Hf Hf Hf O O O O Hf O O O O O O O Hf O Hf Hf O O Hf O O O O Hf Hf Hf O Hf O O O O O O Na O Na Na Mo O Na Na O Mo Na O O", "tags": "10011110111001011101001010100101101010011100011111101000111000010011101011221221211222222111112112122221121222212121111222111111212221212121112211111111111111111", "positions_angstrom": [[1.326, 6.845, 13.884], [10.06, 7.42, 6.545], [2.42, 7.739, 7.683], [3.828, 7.978, 9.948], [9.042, 0.894, 12.101], [0.606, 3.346, 9.773], [6.572, 4.299, 10.956], [6.4, 3.985, 7.091], [5.818, 0.181, 11.027], [7.558, 10.475, 14.533], [3.259, 4.777, 16.843], [7.18, 6.887, 6.238], [9.618, 8.591, 7.596], [4.013, 9.628, 12.478], [2.889, 2.609, 8.607], [1.031, 9.376, 10.38], [1.007, 2.542, 11.177], [7.243, 5.195, 9.71], [6.654, 5.325, 6.148], [1.84, 3.514, 12.055], [2.307, 5.9, 5.887], [6.117, 7.909, 5.508], [5.047, 4.53, 11.504], [0.992, 3.598, 7.081], [4.138, 3.974, 10.244], [8.722, 7.001, 5.679], [1.545, 10.066, 13.0], [6.251, 1.048, 8.655], [8.091, 9.01, 7.961], [4.627, 3.691, 12.769], [3.432, 8.661, 8.533], [1.926, 1.233, 10.724], [4.482, 4.892, 17.954], [0.709, 1.144, 8.528], [8.551, 5.896, 10.217], [4.889, 4.062, 7.661], [0.638, 9.196, 12.006], [2.571, 5.163, 8.362], [4.986, 8.916, 6.133], [6.019, 8.168, 11.446], [1.583, 0.157, 9.523], [3.432, 1.48, 13.458], [0.806, 8.001, 5.641], [0.138, 6.085, 7.305], [6.625, 2.439, 6.51], [9.625, 7.71, 18.096], [8.138, 1.195, 10.773], [0.663, 7.617, 12.47], [10.198, 2.042, 12.008], [0.642, 7.64, 15.183], [5.089, 7.142, 10.574], [2.778, 10.134, 8.526], [3.047, 10.421, 13.558], [1.266, 2.675, 8.416], [3.678, 4.028, 8.727], [6.469, 0.862, 7.03], [4.556, 6.073, 11.656], [5.58, 9.546, 12.198], [2.869, 7.246, 14.149], [7.447, 4.266, 8.29], [7.717, 10.283, 6.974], [4.834, 8.659, 7.739], [3.55, 8.438, 5.446], [7.011, 0.382, 9.944], [1.484, 5.181, 7.136], [7.299, 7.582, 7.724], [6.772, 0.705, 15.759], [7.758, 9.513, 9.461], [9.637, 9.866, 12.036], [5.354, 0.035, 6.105], [5.957, 6.289, 9.499], [2.321, 7.546, 6.068], [0.421, 9.929, 19.241], [3.927, 8.531, 17.657], [3.667, 4.451, 23.503], [6.112, 7.945, 23.55], [2.37, 3.552, 17.432], [6.432, 6.194, 21.738], [7.549, 0.946, 22.018], [1.172, 5.242, 13.902], [3.711, 6.19, 21.542], [0.107, 0.515, 16.201], [1.44, 9.026, 17.095], [8.966, 9.693, 21.541], [7.549, 4.445, 22.024], [8.92, 7.946, 23.499], [3.666, 0.946, 23.493], [2.3, 7.943, 22.02], [6.107, 0.941, 23.543], [9.972, 8.947, 16.435], [3.718, 4.52, 15.35], [8.508, 10.037, 17.542], [9.063, 9.604, 19.441], [2.53, 6.213, 17.161], [8.913, 0.948, 23.495], [8.109, 0.959, 19.737], [2.801, 8.112, 15.995], [10.214, 6.193, 23.127], [8.644, 9.362, 14.943], [2.3, 4.445, 22.024], [4.965, 9.691, 23.122], [6.431, 2.696, 21.736], [1.186, 9.694, 21.74], [2.852, 3.545, 13.812], [1.833, 2.424, 15.136], [6.111, 4.44, 23.554], [7.203, 6.151, 17.975], [8.959, 2.699, 21.542], [4.963, 6.192, 23.13], [2.297, 0.945, 22.023], [3.71, 2.701, 21.544], [8.721, 6.276, 19.292], [7.552, 7.943, 22.024], [6.437, 4.194, 18.111], [1.181, 6.193, 21.733], [8.77, 6.319, 15.678], [7.569, 4.427, 19.87], [7.735, 8.044, 19.881], [3.309, 2.553, 19.049], [8.918, 4.451, 23.5], [3.713, 9.691, 21.538], [1.18, 2.694, 21.733], [2.645, 0.936, 19.979], [2.336, 7.92, 19.848], [2.679, 4.402, 19.904], [7.924, 2.8, 17.864], [7.009, 0.916, 17.813], [10.249, 3.297, 16.321], [10.212, 9.693, 23.129], [3.358, 6.271, 19.396], [0.862, 7.941, 23.55], [0.856, 0.945, 23.552], [4.962, 2.694, 23.129], [10.008, 4.789, 19.004], [0.86, 4.441, 23.55], [5.946, 9.979, 18.552], [3.669, 7.944, 23.492], [2.328, 9.766, 18.806], [10.211, 2.694, 23.127], [5.898, 8.062, 18.147], [5.141, 6.959, 19.521], [9.266, 2.966, 19.396], [6.436, 9.692, 21.73], [8.959, 6.196, 21.542], [6.017, 7.514, 16.124], [6.854, 6.106, 13.773], [3.283, 9.844, 15.036], [8.285, 1.098, 13.512], [4.234, 1.208, 15.926], [6.585, 4.455, 16.077], [9.938, 3.671, 14.134], [4.132, 1.781, 11.287], [0.892, 2.026, 16.709], [2.62, 1.083, 17.573], [0.218, 5.561, 16.854], [0.204, 5.75, 10.129], [6.481, 9.766, 13.493], [7.052, 6.12, 15.488], [8.103, 7.152, 12.126], [0.331, 2.12, 18.556], [5.285, 2.377, 18.371]]}, "structure_after_r2SCAN": {"cell_angstrom": [10.5, 10.5, 29.0], "elements": "Si Si O O Si O O Si O Si Si Si O O O O Si Si O O O O Si O O O O O Si O Si O O O O O Si O Si O Si O O O O O O O O O Si O Si Si Si Si O Si O O O O O Si Si O O O O O O Si O O O O O O Hf O O O O O Hf O O Hf O Hf O O Hf O O O Hf Hf O Hf Hf O O Hf O O O O Hf Hf O Hf Hf Hf O O O O Hf O O O O O O O Hf O Hf Hf O O Hf O O O O Hf Hf Hf O Hf O O O O O O Na O Na Na Mo O Na Na O Mo Na O O", "tags": "10011110111001011101001010100101101010011100011111101000111000010011101011221221211222222111112112122221121222212121111222111111212221212121112211111111111111111", "positions_angstrom": [[1.121, 6.929, 13.769], [10.06, 7.42, 6.545], [2.42, 7.739, 7.683], [3.836, 7.951, 9.931], [8.993, 0.984, 12.032], [0.586, 3.337, 9.753], [6.585, 4.28, 10.95], [6.4, 3.985, 7.091], [5.82, 0.208, 10.996], [7.432, 10.675, 14.44], [3.055, 4.953, 16.692], [7.18, 6.887, 6.238], [9.618, 8.591, 7.596], [3.926, 9.69, 12.366], [2.889, 2.609, 8.607], [0.965, 9.416, 10.326], [1.014, 2.549, 11.14], [7.286, 5.184, 9.731], [6.654, 5.325, 6.148], [1.819, 3.6, 11.972], [2.307, 5.9, 5.887], [6.117, 7.909, 5.508], [5.066, 4.517, 11.505], [0.992, 3.598, 7.081], [4.156, 3.989, 10.231], [8.722, 7.001, 5.679], [1.456, 10.103, 12.929], [6.251, 1.048, 8.655], [8.091, 9.01, 7.961], [4.627, 3.654, 12.746], [3.432, 8.661, 8.533], [1.944, 1.249, 10.708], [4.303, 5.226, 17.733], [0.709, 1.144, 8.528], [8.61, 5.852, 10.253], [4.889, 4.062, 7.661], [0.532, 9.264, 11.928], [2.571, 5.163, 8.362], [4.986, 8.916, 6.133], [5.986, 8.214, 11.446], [1.585, 0.174, 9.509], [3.341, 1.51, 13.389], [0.806, 8.001, 5.641], [0.138, 6.085, 7.305], [6.625, 2.439, 6.51], [9.518, 7.954, 18.236], [8.143, 1.272, 10.671], [0.474, 7.685, 12.338], [10.208, 2.066, 11.977], [0.475, 7.777, 15.035], [5.106, 7.14, 10.584], [2.778, 10.134, 8.526], [2.963, 10.448, 13.474], [1.266, 2.675, 8.416], [3.678, 4.028, 8.727], [6.469, 0.862, 7.03], [4.594, 6.065, 11.665], [5.507, 9.593, 12.163], [2.667, 7.302, 14.022], [7.447, 4.266, 8.29], [7.717, 10.283, 6.974], [4.834, 8.659, 7.739], [3.55, 8.438, 5.446], [7.015, 0.395, 9.928], [1.484, 5.181, 7.136], [7.299, 7.582, 7.724], [6.649, 0.954, 15.621], [7.758, 9.515, 9.46], [9.54, 9.942, 11.969], [5.354, 0.035, 6.105], [6.021, 6.309, 9.53], [2.321, 7.546, 6.068], [0.189, 10.255, 19.039], [3.645, 8.533, 17.578], [3.383, 4.693, 23.342], [5.829, 8.188, 23.389], [2.208, 3.716, 17.289], [6.148, 6.436, 21.577], [7.265, 1.188, 21.857], [0.842, 5.358, 13.665], [3.428, 6.432, 21.381], [-0.218, 0.703, 16.18], [1.191, 9.182, 16.937], [8.682, 9.935, 21.38], [7.266, 4.687, 21.863], [8.636, 8.188, 23.338], [3.382, 1.188, 23.332], [2.017, 8.185, 21.859], [5.824, 1.183, 23.382], [9.711, 8.971, 16.363], [3.533, 4.642, 15.205], [8.113, 10.023, 17.449], [8.871, 9.796, 19.325], [2.225, 6.334, 16.946], [8.63, 1.19, 23.334], [7.87, 1.165, 19.54], [2.542, 8.198, 15.879], [9.93, 6.435, 22.966], [8.523, 9.579, 14.827], [2.017, 4.687, 21.863], [4.682, 9.934, 22.961], [6.147, 2.938, 21.575], [0.902, 9.936, 21.579], [2.783, 3.509, 13.75], [1.592, 2.509, 14.964], [5.827, 4.683, 23.393], [6.969, 6.452, 17.857], [8.676, 2.941, 21.381], [4.679, 6.434, 22.969], [2.014, 1.188, 21.861], [3.427, 2.944, 21.382], [8.472, 6.514, 19.214], [7.268, 8.185, 21.862], [6.226, 4.451, 17.92], [0.898, 6.435, 21.572], [8.68, 7.036, 15.922], [7.278, 4.653, 19.7], [7.412, 8.308, 19.727], [3.082, 2.803, 18.955], [8.634, 4.693, 23.339], [3.43, 9.933, 21.376], [0.897, 2.936, 21.572], [2.4, 1.164, 19.813], [2.039, 8.149, 19.709], [2.486, 4.669, 19.72], [7.675, 3.02, 17.693], [6.798, 1.108, 17.687], [10.074, 3.477, 16.174], [9.929, 9.935, 22.968], [3.154, 6.574, 19.214], [0.579, 8.184, 23.389], [0.573, 1.188, 23.39], [4.679, 2.936, 22.968], [9.711, 5.007, 18.854], [0.577, 4.684, 23.389], [5.477, 10.318, 18.281], [3.386, 8.187, 23.331], [2.076, 9.976, 18.661], [9.928, 2.936, 22.966], [5.692, 8.346, 18.08], [4.931, 7.244, 19.443], [8.999, 3.184, 19.24], [6.153, 9.934, 21.569], [8.676, 6.438, 21.38], [5.805, 7.831, 16.006], [7.045, 6.57, 13.772], [3.206, 9.888, 14.945], [8.168, 1.258, 13.384], [4.091, 1.191, 15.95], [6.582, 4.859, 15.912], [9.868, 3.581, 13.981], [4.164, 1.798, 11.273], [0.661, 2.161, 16.622], [2.338, 1.252, 17.401], [0.015, 5.628, 16.771], [0.262, 5.58, 10.914], [6.34, 9.91, 13.471], [7.015, 6.576, 15.495], [8.203, 7.396, 11.985], [0.112, 2.38, 18.452], [5.039, 2.679, 18.21]]}, "run_times": ["melt and quench of 2 cells with the learned potential PET-MAD, 64 runs (161 atoms): 1,928 to 7,036 s each on 4 vCPUs (AMD EPYC, Intel Xeon).", "r²SCAN relaxation, 127 runs (161 atoms): 103 to 718 s each on 16 vCPUs (AMD EPYC, Intel Xeon).", "HSE06 single point, 4 runs (161 atoms): 745 to 790 s each on 16 vCPUs (AMD EPYC, Intel Xeon)."]}